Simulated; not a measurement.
{"step": "CH3CCH* → CH2CCH* + H*", "face": "NiSi₂(111)", "about": "Part of a network of reactions for the thermal atomic layer deposition of NiSi2 on itself. The slab was cut from the crystal at rev-vdW-DF2's lattice (a = 5.437 Å), and is 10.9 Å thick, with its lowest 50% of atoms held and Si outermost. In rev-vdW-DF2 it had the lowest surface energy of 18 endings of 9 low-index faces that aren't polar, each in its smallest cell, at chemical potentials midway between those of the film's equilibria with its two neighbouring solids. In rev-vdW-DF2's tests of this slab with Cl, CO and an adatom, a finer k-mesh than the energies' moved an energy of adsorption by up to 0.02 eV (2.5%), a wider cell (where the site was the same) by 0.009 eV (1.1%), and more held layers by 0.01 eV (1.2%), where the percentages are of those energies' mean size.", "method": "Plane-wave PAW DFT in our DFT code. rev-vdW-DF2 made the structures and vibrations, from starts that learned potentials proposed, and r²SCAN+rVV10, optB88-vdW and RPBE are single points on those structures. optB88-vdW is close kin to rev-vdW-DF2, so their agreement shows little, and RPBE has no dispersion, so it binds large fragments too weakly. A star marks what is adsorbed. Each fragment is alone in its cell on a clean face, where a film that grows is crowded and rough. Energies are electronic, with no zero-point energy unless they say so. The slab is Ni36Si72, with its lowest 54 atoms held, in a cell of 1.15 nm² by 27.5 Å, with a dipole correction. Its k-mesh is 2×2 shifted for structures and 3×3 shifted for energies, which are extrapolated from a Gaussian smearing of 0.2 eV. Each energy had a search for lower electronic states. rev-vdW-DF2's also tested for a magnet, and the other methods have spin only where it found one. Wavenumbers are with the slab held still, so by the reduced mass the stretch of a bond to one of its atoms is too low, by up to about half where that atom is much the lighter. Reactants and products are each at their lowest found, and apart, from runs that aren't among those timed here. Free molecules and solids were relaxed in rev-vdW-DF2 too, in cells and meshes of their own, and each method has one cutoff for them and the slab. Atoms count as bonded within 1.22 times the sum of their covalent radii plus 0.1 Å, and hollows of different stacking aren't told apart.", "search": "The learned potential PET-MAD began 18 scans and 40 guesses with the bonds half made, and refined the lowest, which it also tried at 24 other places. Another learned potential climbed from 32 copies of the lowest tops. DFT tried 2 of the lowest paths, and a lower one may exist. Moves between sites and conformers are taken to be faster than the step. One calculator jumped between all these structures, which is the likely cause of any warning on its trajectory's energy.", "known_errors": ["Against 15 barriers of small molecules on Ru, Rh, Ir and NiAl, derived from measurements (three are those of functionals that match molecular beams, one of them RPBE), the mean absolute error was 0.41 eV (46% of the mean size) in rev-vdW-DF2, 0.50 (55%) in r²SCAN+rVV10, 0.35 (39%) in optB88-vdW and 0.16 (18%) in RPBE. On average rev-vdW-DF2 put the 7 from the gas 0.56 eV (77%) too low, the 5 splittings on the surface 0.29 eV (31%) too low and the 3 recombinations 0.28 eV (22%) too high. In rev-vdW-DF2, 29 differences between them of over 0.2 eV (0.87 on average) were 58% off, and 86% had the right sign. So rev-vdW-DF2 missed our pass mark (0.2 eV and 25%, with differences under 50% off and 85% right in sign). RPBE met it. Trends between faces are barely tested. No measured case had a halogen, a precursor or a large ligand, or was on Mo or a silicide.", "A random 162 steps were searched again on PET-MAD alone, about three times as hard and from another seed. In rev-vdW-DF2 its top was over 0.1 eV lower (about 14% of a typical barrier) in 24, and that much higher in 11. Only 10 of the lower ones were converged saddles that lead to the products, and those were at most 0.5 eV lower.", "As a test of the program alone, VASP made r²SCAN+rVV10 single points on the same structures for 1099 steps of smaller fragments without spin. Its barriers differed from our DFT code's by a mean 0.004 eV (0.6% of their mean size), and by at most 0.03."], "outcome": "The top is a saddle that was converged on DFT's forces, with a negative curvature along its mode. DFT relaxations from its two sides gave the structures before and after it. Those could stop at 0.05 eV/Å, so either may be a shelf and no true minimum.", "top_above_the_reactants_eV": {"rev-vdW-DF2": 1.03, "r²SCAN+rVV10": 1.06, "optB88-vdW": 1.04, "RPBE": 1.09, "range": "0.06 eV, 6% of their mean size (0.03 eV without RPBE)"}, "top_above_the_free_molecule_eV": {"rev-vdW-DF2": -0.76, "r²SCAN+rVV10": -0.95, "optB88-vdW": -0.72, "RPBE": 0.13, "range": "1.08 eV, 169% of their mean size (0.23 eV without RPBE)", "signs": "differ, but only by RPBE's"}, "reaction_energy_eV": {"rev-vdW-DF2": 0.34, "r²SCAN+rVV10": 0.24, "optB88-vdW": 0.35, "RPBE": 0.44, "range": "0.20 eV, 58% of their mean size (0.11 eV without RPBE)", "signs": "agree"}, "rates": {"about": "By transition-state theory, at kT/h over the highest in free energy of the top and the two sides, with no tunnelling, diffusion or count of equivalent paths. Where two fragments meet, a constant is per site, and is to be multiplied by both coverages. The adsorbate's atoms vibrate harmonically on a rigid slab, with imaginary modes and those under 50 cm⁻¹ raised to that, which understates the entropy of what is loosely bound.", "°C": [200, 300, 400], "forward": {"rev-vdW-DF2_zero_point_change_to_the_top_eV": -0.16, "rev-vdW-DF2_prefactor_over_the_top_at_300_°C_per_s": "1.8e+12", "log10_rate_constant_per_s": {"rev-vdW-DF2": [2.9, 4.6, 5.7], "r²SCAN+rVV10": [2.6, 4.3, 5.6], "optB88-vdW": [2.8, 4.5, 5.7], "RPBE": [2.3, 4.1, 5.3], "range": [0.6, 0.5, 0.4], "range_without_RPBE": [0.3, 0.3, 0.1]}}, "backward": {"rev-vdW-DF2_zero_point_change_to_the_top_eV": -0.07, "rev-vdW-DF2_prefactor_over_the_top_at_300_°C_per_s": "1.2e+13", "log10_rate_constant_per_s": {"rev-vdW-DF2": [6.4, 7.6, 8.5], "r²SCAN+rVV10": [5.0, 6.5, 7.5], "optB88-vdW": [6.4, 7.6, 8.5], "RPBE": [6.8, 7.9, 8.7], "range": [1.8, 1.4, 1.2], "range_without_RPBE": [1.4, 1.1, 1.0]}}, "from_the_gas": {"about": "Of an ideal gas that is trapped at every collision, and then either leaves or takes this step, on 15 sites a nm².", "collisions_per_site_and_s_at_10_Pa": [13000.0, 12000.0, 11000.0], "log10_chance_per_collision": {"rev-vdW-DF2": [0.0, 0.0, 0.0], "r²SCAN+rVV10": [0.0, 0.0, 0.0], "optB88-vdW": [0.0, 0.0, -0.1], "RPBE": [-5.9, -5.8, -5.7], "range": [5.9, 5.8, 5.7], "range_without_RPBE": [0.0, 0.0, 0.1]}}}, "in_rev-vdW-DF2": {"apart": {"CH3CCH*": "C to 1 Ni and 1 Si (×2)", "CH2CCH*": "C to 1 Ni and 1 Si (×2); C to 1 Si", "H*": "H to 1 Si"}, "along_the_path": {"before": {"eV_against_the_top_on_the_structures_mesh": -1.03, "parting_C4–H7_Å": 1.11, "bonded": "C to 1 Ni and 1 Si (×2)"}, "top": {"eV_against_the_top_on_the_structures_mesh": 0.0, "parting_C4–H7_Å": 1.68, "bonded": "C to 1 Ni and 1 Si; C to 1 Si; H to 1 Si"}, "after": {"eV_against_the_top_on_the_structures_mesh": -0.62, "parting_C4–H7_Å": 3.94, "bonded": "C to 1 Ni and 1 Si; C to 1 Si; H to 1 Si"}}, "at_the_top": {"bonds_to_the_slab_Å": {"C1–Si(s)": [1.85], "C1–Ni(s)": [2.16], "C3–Si(s)": [1.91], "H7–Si(s)": [1.65]}, "own_bonds_Å": {"C1–H2": 1.11, "C1–C3": 1.44, "C3–C4": 1.41, "C4–H5": 1.09, "C4–H6": 1.09}, "bader_charge_e": -1.81, "bader_charges_e": {"C1": -0.85, "H2": 0.03, "C3": -0.64, "C4": -0.09, "H5": 0.04, "H6": 0.03, "H7": -0.32}, "work_function_eV": {"clean": 4.74, "with_it": 4.57}, "d_band_centre_of_the_bonded_atoms_when_clean_eV": -2.67, "largest_move_of_a_slab_atom_Å": 0.14, "wavenumbers_cm-1": "924i 216 232 312 330 423 504 579 683 823 857 951 993 1148 1188 1235 1357 1440 2908 3015 3102", "structure_Å": "C1 0.00 0.00 1.21; H2 0.40 -0.83 1.82; C3 0.66 1.25 1.47; C4 1.75 1.22 2.37; H5 1.73 0.50 3.20; H6 2.38 2.10 2.51; H7 2.63 0.07 1.51; Ni(s) 0.73 0.28 -0.81; Si(s) -1.29 -0.64 0.04; Si(s) 0.64 2.54 0.06; Si(s) 2.69 -0.71 0.06"}}, "notes": ["No barrier was sought between the gas and its adsorbed state."], "run_times": ["a search for a fragment's poses with the learned potential PET-MAD (115 atoms): 659 s on 16 vCPUs (AMD EPYC).", "a search for a step's saddles with the learned potential PET-MAD (115 atoms): 1,147 s on 16 vCPUs (AMD EPYC).", "rev-vdW-DF2 search for a saddle and its ends in our DFT code, with the learned potential PET-MAD choosing the steps (115 atoms): 1,163 s on 16 vCPUs (Intel Xeon).", "rev-vdW-DF2 relaxation of a slab in our DFT code (108 atoms): 33 s on 16 vCPUs (AMD EPYC).", "rev-vdW-DF2 single point on a slab in our DFT code, with a search for lower electronic states, 3 runs (108 to 115 atoms): 26 to 323 s each on 16 vCPUs (AMD EPYC).", "r²SCAN+rVV10 single point on a slab in our DFT code, with a search for lower electronic states, 2 runs (108 to 115 atoms): 128 to 206 s each on 16 vCPUs (AMD EPYC).", "optB88-vdW single point on a slab in our DFT code, with a search for lower electronic states, 2 runs (108 to 115 atoms): 47 to 74 s each on 16 vCPUs (AMD EPYC).", "RPBE single point on a slab in our DFT code, with a search for lower electronic states, 2 runs (108 to 115 atoms): 37 to 45 s each on 16 vCPUs (AMD EPYC).", "searches for saddles and their ends with a learned potential, and not DFT (115 atoms): 25 s on one shared H100.", "rev-vdW-DF2 force constants of an adsorbate by finite differences in our DFT code, 2 runs (115 atoms): 306 to 1,214 s each on 16 vCPUs (AMD EPYC, Intel Xeon)."]}